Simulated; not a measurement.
{"subject": "A step of wet etching: the Si–N bond of SiF₃–N(SiH₃)₂, attacked in water by two HF, with 3 further water molecules", "context": "The cluster is a free molecule that stands for one site of silicon nitride, with no lattice to hold it. The etchant is met in concentrated HF. Clusters and etchants are crossed systematically, so this needn't be a workable etch, and one step's rate isn't a film's etch rate.", "cluster_smiles": "F[Si:1](F)(F)[N:2]([SiH3])[SiH3]", "etchant_smiles": "[FH:3].F", "numbered_atoms": "1 is the centre, 2 leaves it, and 3 or an atom like it attacks. Protons on N, O, S and halogens are free to move, so the names are of the starting forms.", "total_charge": 0, "method": {"search": "A learned potential (OrbMol-v2), with a correction for the solvent that we fitted to DFT, searched at random for the complexes, intermediates and saddles, with protons passing directly or by way of the other molecules. It kept only paths on which the named etchant breaks the named bond, though a water may bind the centre too, and which leave the cluster's other bonds whole. So an attack by another of the molecules, on another bond or on a capping group may be faster. Most of that search ran on a quicker network that we taught to copy the potential, which then refined the lowest. All structures are closed shells, so no path by way of radicals, or of the solid's own electrons and holes, was searched.", "structures_and_vibrations": "B3LYP-D4 in PySCF, in a C-PCM continuum of water with SMD's radii (but at least 2 Å for metals), then converged the lowest candidates, followed each saddle downhill to both its ends by relaxations in short steps, and gave the vibrations, by differences of its forces. Its basis is def2-SVP on H to F, and def2-TZVP on heavier atoms without the main groups' f functions, with diffuse functions on N, chalcogens and halogens. Every structure, vibration and energy here is from DFT or beyond. ", "energies": "Final energies are single points by PySCF, in the def2-TZVPD basis with density fitting, in SMD's continuum of water at 25 °C, with SMD18's radii for Br and I and at least 2 Å for each metal. Elements past Kr have def2's scalar-relativistic core potentials, and there is no other relativity, no spin–orbit coupling and no counterpoise correction. The second continuum is C-PCM, with 1.2 times the van der Waals radii (1.32 Å for H, and at least 2.4 Å for metals) and no surface tensions. The values in a vacuum are on the same structures. There most ions with two or more negative charges don't bind their last electrons, which only the basis holds in. CCSD(T) is a composite estimate of its basis limit in a vacuum, with ωB97M-V's solvation energy added: Hartree–Fock in quadruple zeta, MP2's correlation extrapolated from triple and quadruple zeta (both by PySCF), and Psi4's DLPNO-CCSD(T) less its local MP2 in triple zeta, with its normal cut-offs, but for a tight one on pairs and looser ones on triples. The bases are jun-cc-pV(n+d)Z for H, B to F and Al to Cl, cc-pwCVnZ for the d block, and aug-cc-pwCVnZ less its highest diffuse shell for the heavier p block, with core potentials from Cu on. The d block's outer cores and the heavier p block's d shells are correlated, and other cores are frozen. On 14 small reactions of ours, the local approximation was 0.014 eV (0.6% of their mean size) from canonical CCSD(T) on average, and at most 0.04 eV (3%), and bound every complex a little too weakly.", "charges_and_bond_orders": "Charges, Wiberg's bond orders (both in intrinsic atomic orbitals) and frontier levels are ωB97M-V's in SMD. Atoms are numbered by their lines in that point's own structure, and angles are in degrees.", "free_energies": "A free energy adds to each method's energy the zero-point and thermal terms of a rigid rotor and harmonic oscillator, with Grimme's free-rotor entropy for soft modes, at 1 mol/L. Each state is the lowest arrangement that was found for it, with no symmetry number or entropy of conformers, so values are for one bond. Changes of conformer and of hydrogen bonds, the moves of protons away from an intermediate's centre or within the reactants' and products' complexes, and a metal's uptake of water are all taken to be fast.", "barriers_and_rates": "The barrier is the largest rise in free energy along the path, from the separate reactants, their complex, or any intermediate that is reached before that rise's top. B3LYP-D4, with estimated thermal terms, judges which minima off the path are so reached. But where such a minimum seemed deep enough to raise the barrier, and its way in lay within about 30 kJ/mol of that top, ωB97M-V at 25 °C settles it for all methods. Every method's barrier is along the path that is lowest by ωB97M-V, which needn't be its own lowest. Rates are Eyring's, with no tunnelling or recrossing. The continuum is that of pure water at 25 °C at every temperature, which is a rough stand-in for a hot or concentrated bath, and its own entropy is counted in the energy. Bringing molecules together costs a gas's entropy here, so a barrier from the separate reactants probably grows too fast with temperature, by roughly 15 kJ/mol in 100 K, and these rates give no reliable activation energy."}, "known_errors": "These calculations missed their check against measurements, in every method. On 31 measured rates of molecules in water, ωB97M-V's barriers are 13 kJ/mol (17%) off on average, which is over a hundredfold in rate. It orders 49 of 53 clearly different pairs of molecules' rates rightly, but its differences are about as far off as the measured ones are large. Against 19 etch rates of Si, Ge and their compounds, each taken as one site's barrier, it's 27 kJ/mol (30%) off, and orders only 16 of 21 clear pairs rightly, so it doesn't predict selectivities. Its 22 activation energies are 30 kJ/mol (51%) too low on average. No molecule tested an oxidation, fluoride's attack on Si, or any bond of Si or Ge but Si–O, and nothing tested HfO₂, ZrO₂, a low-k film or any III–V compound but AlN. For Si–N bonds, ωB97M-V's barriers are 38 kJ/mol (40%) too low on average against six etch rates of silicon nitride, and they wrongly make it faster than silica in dilute HF. In our own tests, three new searches in place of the one, with an earlier and less thorough way of following them up, moved 102 barriers by 4 kJ/mol (6%) on average, 13 of them by over 10, and by at most 26. Converging and vibrating the structures again in a triple-zeta basis on every atom moved 21 smaller cases' barriers by 1.2 kJ/mol (1.4%) on average, and by at most 4. The forces leave out the grid's response. Adding it, on a finer grid, moved 34 structures' free energies by 0.3 kJ/mol on average (0.4% of a typical barrier), and by at most 3.", "separate_reactants": {"about": "The zero of every level is the cluster alone at 1 mol/L, and the etchant together with its waters at 1 mol/L, each in the continuum. That leaves out the coming together of HF and HF from a dilute bath, whose free energy is +4 kJ/mol by ωB97M-V at 1 mol/L, from three waters round each.", "cluster": {"centre": "Si2", "centre's_charge": 2.08, "centre's_neighbours": [{"atoms": "Si2–N5", "group": "N(Si)(Si), which leaves", "length_ang": 1.675, "bond_order": 0.83, "charge": -1.36, "hydrogen_bonds_accepted": 0}, {"atoms": "Si2–F1", "group": "F", "length_ang": 1.591, "bond_order": 0.66, "charge": -0.56, "hydrogen_bonds_accepted": 0, "angle_from_the_leaving_atom": 114}, {"atoms": "Si2–F3", "group": "F", "length_ang": 1.592, "bond_order": 0.65, "charge": -0.56, "hydrogen_bonds_accepted": 0, "angle_from_the_leaving_atom": 110}, {"atoms": "Si2–F4", "group": "F", "length_ang": 1.592, "bond_order": 0.66, "charge": -0.56, "hydrogen_bonds_accepted": 0, "angle_from_the_leaving_atom": 114}], "highest_filled_eV": -10.519, "lowest_empty_eV": 0.73}, "etchant_with_its_waters": {"molecules": "2 HF + 3 H₂O", "highest_filled_eV": -11.835}}, "mechanism": "associative: the centre takes a new group, and the bond breaks afterwards", "lowest_path_found": [{"point": "the reactants' complex", "molecules": "Si₃H₆NF₃ + 2 HF + 3 H₂O", "free_energy_at_25_C_kJ_per_mol": {"ωB97M-V": 28.2, "PBE0-D3(BJ)": 31.0, "r²SCAN-D4": 24.5, "LC-ωPBE-D3(BJ)": 30.2, "ωB97M-V in C-PCM": 36.5}, "energy_without_thermal_terms_by_ωB97M-V_kJ_per_mol": -25.6, "centre": "Si2", "centre's_charge": 2.05, "centre's_neighbours": [{"atoms": "Si2–N5", "group": "N(Si)(Si), which leaves", "length_ang": 1.678, "bond_order": 0.83, "charge": -1.35, "hydrogen_bonds_accepted": 0}, {"atoms": "Si2–F1", "group": "F", "length_ang": 1.587, "bond_order": 0.66, "charge": -0.56, "hydrogen_bonds_accepted": 0, "angle_from_the_leaving_atom": 114}, {"atoms": "Si2–F3", "group": "F", "length_ang": 1.599, "bond_order": 0.64, "charge": -0.57, "hydrogen_bonds_accepted": 0, "angle_from_the_leaving_atom": 110}, {"atoms": "Si2–F4", "group": "F", "length_ang": 1.592, "bond_order": 0.65, "charge": -0.56, "hydrogen_bonds_accepted": 0, "angle_from_the_leaving_atom": 115}]}, {"point": "saddle 1", "what": "Between the two ends of its descents, Si2–F9 forms, H20 moves from F9 to O11 and H24 moves from O11 to O12.", "unstable_mode_per_cm": "89i", "that_mode_mostly_changes": ["Si2–F9"], "free_energy_at_25_C_kJ_per_mol": {"ωB97M-V": 39.4, "PBE0-D3(BJ)": 44.0, "r²SCAN-D4": 32.8, "LC-ωPBE-D3(BJ)": 42.6, "ωB97M-V in C-PCM": 51.4}, "energy_without_thermal_terms_by_ωB97M-V_kJ_per_mol": -23.2, "centre": "Si2", "centre's_charge": 2.03, "centre's_neighbours": [{"atoms": "Si2–N5", "group": "N(Si)(Si), which leaves", "length_ang": 1.685, "bond_order": 0.82, "charge": -1.35, "hydrogen_bonds_accepted": 0}, {"atoms": "Si2–F1", "group": "F", "length_ang": 1.593, "bond_order": 0.65, "charge": -0.56, "hydrogen_bonds_accepted": 0, "angle_from_the_leaving_atom": 117}, {"atoms": "Si2–F3", "group": "F", "length_ang": 1.616, "bond_order": 0.61, "charge": -0.58, "hydrogen_bonds_accepted": 0, "angle_from_the_leaving_atom": 105}, {"atoms": "Si2–F4", "group": "F", "length_ang": 1.596, "bond_order": 0.65, "charge": -0.57, "hydrogen_bonds_accepted": 0, "angle_from_the_leaving_atom": 120}, {"atoms": "Si2–F9", "group": "F", "length_ang": 2.474, "bond_order": 0.12, "charge": -0.59, "hydrogen_bonds_accepted": 2, "angle_from_the_leaving_atom": 80}], "other_changing_bonds": [{"atoms": "F9–H20", "length_ang": 1.306, "bond_order": 0.27}, {"atoms": "O11–H20", "length_ang": 1.084, "bond_order": 0.55}, {"atoms": "O11–H24", "length_ang": 1.04, "bond_order": 0.62}, {"atoms": "O12–H24", "length_ang": 1.499, "bond_order": 0.21}]}, {"point": "intermediate 1", "what": "an adduct", "molecules": "Si₃H₆NF₄⁻ + HF + H₃O⁺ + 2 H₂O", "free_energy_at_25_C_kJ_per_mol": {"ωB97M-V": 7.8, "PBE0-D3(BJ)": 12.4, "r²SCAN-D4": 5.7, "LC-ωPBE-D3(BJ)": 9.4, "ωB97M-V in C-PCM": 28.2}, "energy_without_thermal_terms_by_ωB97M-V_kJ_per_mol": -59.7, "centre": "Si2", "centre's_charge": 2.0, "centre's_neighbours": [{"atoms": "Si2–N5", "group": "N(Si)(Si), which leaves", "length_ang": 1.729, "bond_order": 0.75, "charge": -1.34, "hydrogen_bonds_accepted": 0}, {"atoms": "Si2–F1", "group": "F", "length_ang": 1.632, "bond_order": 0.61, "charge": -0.59, "hydrogen_bonds_accepted": 0, "angle_from_the_leaving_atom": 123}, {"atoms": "Si2–F3", "group": "F", "length_ang": 1.689, "bond_order": 0.51, "charge": -0.62, "hydrogen_bonds_accepted": 0, "angle_from_the_leaving_atom": 93}, {"atoms": "Si2–F4", "group": "F", "length_ang": 1.661, "bond_order": 0.56, "charge": -0.57, "hydrogen_bonds_accepted": 1, "angle_from_the_leaving_atom": 121}, {"atoms": "Si2–F9", "group": "F", "length_ang": 1.728, "bond_order": 0.47, "charge": -0.59, "hydrogen_bonds_accepted": 1, "angle_from_the_leaving_atom": 92}]}, {"point": "saddle 2", "what": "Between the two ends of its descents, H25 moves from F8 to N5.", "unstable_mode_per_cm": "528i", "that_mode_mostly_changes": ["F8–H25", "N5–H25"], "free_energy_at_25_C_kJ_per_mol": {"ωB97M-V": 22.3, "PBE0-D3(BJ)": 24.9, "r²SCAN-D4": 14.3, "LC-ωPBE-D3(BJ)": 23.0, "ωB97M-V in C-PCM": 34.8}, "energy_without_thermal_terms_by_ωB97M-V_kJ_per_mol": -40.2, "centre": "Si2", "centre's_charge": 2.02, "centre's_neighbours": [{"atoms": "Si2–N5", "group": "NH(Si)(Si), which leaves", "length_ang": 1.806, "bond_order": 0.61, "charge": -1.21, "hydrogen_bonds_accepted": 0}, {"atoms": "Si2–F1", "group": "F", "length_ang": 1.704, "bond_order": 0.49, "charge": -0.59, "hydrogen_bonds_accepted": 1, "angle_from_the_leaving_atom": 90}, {"atoms": "Si2–F3", "group": "F", "length_ang": 1.676, "bond_order": 0.53, "charge": -0.61, "hydrogen_bonds_accepted": 0, "angle_from_the_leaving_atom": 91}, {"atoms": "Si2–F4", "group": "F", "length_ang": 1.633, "bond_order": 0.61, "charge": -0.57, "hydrogen_bonds_accepted": 1, "angle_from_the_leaving_atom": 121}, {"atoms": "Si2–F9", "group": "F", "length_ang": 1.623, "bond_order": 0.62, "charge": -0.59, "hydrogen_bonds_accepted": 0, "angle_from_the_leaving_atom": 120}], "other_changing_bonds": [{"atoms": "N5–H25", "length_ang": 1.235, "bond_order": 0.47}, {"atoms": "F8–H25", "length_ang": 1.213, "bond_order": 0.34}]}, {"point": "intermediate 2", "what": "an adduct", "molecules": "Si₃H₇NF₄ + HF + 3 H₂O", "free_energy_at_25_C_kJ_per_mol": {"ωB97M-V": 7.8, "PBE0-D3(BJ)": 15.8, "r²SCAN-D4": 8.1, "LC-ωPBE-D3(BJ)": 11.3, "ωB97M-V in C-PCM": 15.3}, "energy_without_thermal_terms_by_ωB97M-V_kJ_per_mol": -62.0, "centre": "Si2", "centre's_charge": 2.05, "centre's_neighbours": [{"atoms": "Si2–N5", "group": "NH(Si)(Si), which leaves", "length_ang": 1.953, "bond_order": 0.46, "charge": -1.11, "hydrogen_bonds_accepted": 0}, {"atoms": "Si2–F1", "group": "F", "length_ang": 1.652, "bond_order": 0.58, "charge": -0.61, "hydrogen_bonds_accepted": 0, "angle_from_the_leaving_atom": 180}, {"atoms": "Si2–F3", "group": "F", "length_ang": 1.618, "bond_order": 0.61, "charge": -0.58, "hydrogen_bonds_accepted": 0, "angle_from_the_leaving_atom": 88}, {"atoms": "Si2–F4", "group": "F", "length_ang": 1.624, "bond_order": 0.6, "charge": -0.58, "hydrogen_bonds_accepted": 0, "angle_from_the_leaving_atom": 88}, {"atoms": "Si2–F9", "group": "F", "length_ang": 1.628, "bond_order": 0.59, "charge": -0.57, "hydrogen_bonds_accepted": 0, "angle_from_the_leaving_atom": 88}]}, {"point": "saddle 3", "what": "Between the two ends of its descents, Si2–O10 forms.", "unstable_mode_per_cm": "77i", "that_mode_mostly_changes": ["Si2–O10"], "free_energy_at_25_C_kJ_per_mol": {"ωB97M-V": 16.7, "PBE0-D3(BJ)": 28.7, "r²SCAN-D4": 18.1, "LC-ωPBE-D3(BJ)": 23.0, "ωB97M-V in C-PCM": 20.7}, "energy_without_thermal_terms_by_ωB97M-V_kJ_per_mol": -54.4, "centre": "Si2", "centre's_charge": 2.04, "centre's_neighbours": [{"atoms": "Si2–N5", "group": "NH(Si)(Si), which leaves", "length_ang": 1.957, "bond_order": 0.46, "charge": -1.11, "hydrogen_bonds_accepted": 0}, {"atoms": "Si2–F1", "group": "F", "length_ang": 1.627, "bond_order": 0.6, "charge": -0.59, "hydrogen_bonds_accepted": 0, "angle_from_the_leaving_atom": 86}, {"atoms": "Si2–F3", "group": "F", "length_ang": 1.652, "bond_order": 0.58, "charge": -0.61, "hydrogen_bonds_accepted": 0, "angle_from_the_leaving_atom": 173}, {"atoms": "Si2–F4", "group": "F", "length_ang": 1.622, "bond_order": 0.59, "charge": -0.59, "hydrogen_bonds_accepted": 0, "angle_from_the_leaving_atom": 91}, {"atoms": "Si2–F8", "group": "F", "length_ang": 1.633, "bond_order": 0.59, "charge": -0.58, "hydrogen_bonds_accepted": 0, "angle_from_the_leaving_atom": 87}, {"atoms": "Si2–O10", "group": "OH₂", "length_ang": 3.026, "bond_order": 0.05, "charge": -0.74, "hydrogen_bonds_accepted": 1, "angle_from_the_leaving_atom": 85}]}, {"point": "intermediate 3", "what": "an adduct", "molecules": "Si₃H₉NOF₄ + HF + 2 H₂O", "free_energy_at_25_C_kJ_per_mol": {"ωB97M-V": -25.6, "PBE0-D3(BJ)": -10.3, "r²SCAN-D4": -23.4, "LC-ωPBE-D3(BJ)": -22.5, "ωB97M-V in C-PCM": -15.9}, "energy_without_thermal_terms_by_ωB97M-V_kJ_per_mol": -100.8, "centre": "Si2", "centre's_charge": 1.97, "centre's_neighbours": [{"atoms": "Si2–N5", "group": "NH(Si)(Si), which leaves", "length_ang": 1.992, "bond_order": 0.42, "charge": -1.09, "hydrogen_bonds_accepted": 0}, {"atoms": "Si2–F1", "group": "F", "length_ang": 1.67, "bond_order": 0.53, "charge": -0.63, "hydrogen_bonds_accepted": 0, "angle_from_the_leaving_atom": 88}, {"atoms": "Si2–F3", "group": "F", "length_ang": 1.694, "bond_order": 0.52, "charge": -0.59, "hydrogen_bonds_accepted": 1, "angle_from_the_leaving_atom": 178}, {"atoms": "Si2–F4", "group": "F", "length_ang": 1.669, "bond_order": 0.54, "charge": -0.63, "hydrogen_bonds_accepted": 0, "angle_from_the_leaving_atom": 89}, {"atoms": "Si2–F8", "group": "F", "length_ang": 1.678, "bond_order": 0.51, "charge": -0.62, "hydrogen_bonds_accepted": 0, "angle_from_the_leaving_atom": 88}, {"atoms": "Si2–O10", "group": "OH₂", "length_ang": 1.851, "bond_order": 0.42, "charge": -0.7, "hydrogen_bonds_accepted": 0, "angle_from_the_leaving_atom": 87}]}, {"point": "saddle 4", "what": "Between the two ends of its descents, Si2–N5 breaks, H20 moves from F9 to O12 and H22 moves from O10 to O11.", "unstable_mode_per_cm": "54i", "that_mode_mostly_changes": ["Si2–N5"], "free_energy_at_25_C_kJ_per_mol": {"ωB97M-V": 0.5, "PBE0-D3(BJ)": 10.0, "r²SCAN-D4": -6.1, "LC-ωPBE-D3(BJ)": 5.3, "ωB97M-V in C-PCM": 18.2}, "energy_without_thermal_terms_by_ωB97M-V_kJ_per_mol": -67.6, "centre": "Si2", "centre's_charge": 2.04, "centre's_neighbours": [{"atoms": "Si2–N5", "group": "NH(Si)(Si), which leaves", "length_ang": 2.942, "bond_order": 0.07, "charge": -1.16, "hydrogen_bonds_accepted": 0}, {"atoms": "Si2–F1", "group": "F", "length_ang": 1.683, "bond_order": 0.52, "charge": -0.6, "hydrogen_bonds_accepted": 1, "angle_from_the_leaving_atom": 82}, {"atoms": "Si2–F3", "group": "F", "length_ang": 1.627, "bond_order": 0.59, "charge": -0.6, "hydrogen_bonds_accepted": 0, "angle_from_the_leaving_atom": 178}, {"atoms": "Si2–F4", "group": "F", "length_ang": 1.648, "bond_order": 0.58, "charge": -0.6, "hydrogen_bonds_accepted": 0, "angle_from_the_leaving_atom": 76}, {"atoms": "Si2–F8", "group": "F", "length_ang": 1.667, "bond_order": 0.55, "charge": -0.62, "hydrogen_bonds_accepted": 0, "angle_from_the_leaving_atom": 83}, {"atoms": "Si2–O10", "group": "OH", "length_ang": 1.717, "bond_order": 0.6, "charge": -0.81, "hydrogen_bonds_accepted": 1, "angle_from_the_leaving_atom": 78}], "other_changing_bonds": [{"atoms": "F9–H20", "length_ang": 1.063, "bond_order": 0.49}, {"atoms": "O10–H22", "length_ang": 1.342, "bond_order": 0.29}, {"atoms": "O11–H22", "length_ang": 1.099, "bond_order": 0.53}, {"atoms": "O12–H20", "length_ang": 1.314, "bond_order": 0.33}]}, {"point": "the products' complex", "molecules": "SiH₂OF₅⁻ + Si₂H₈N⁺ + 2 H₂O", "free_energy_at_25_C_kJ_per_mol": {"ωB97M-V": -62.0, "PBE0-D3(BJ)": -42.8, "r²SCAN-D4": -59.3, "LC-ωPBE-D3(BJ)": -52.6, "ωB97M-V in C-PCM": -50.4}, "energy_without_thermal_terms_by_ωB97M-V_kJ_per_mol": -142.2, "centre": "Si2", "centre's_charge": 2.01, "centre's_neighbours": [{"atoms": "Si2–N5", "group": "NH₂(Si)(Si), which leaves", "length_ang": 3.788, "bond_order": 0, "charge": -0.95, "hydrogen_bonds_accepted": 0}, {"atoms": "Si2–F1", "group": "F", "length_ang": 1.709, "bond_order": 0.48, "charge": -0.61, "hydrogen_bonds_accepted": 1}, {"atoms": "Si2–F3", "group": "F", "length_ang": 1.668, "bond_order": 0.55, "charge": -0.64, "hydrogen_bonds_accepted": 0}, {"atoms": "Si2–F4", "group": "F", "length_ang": 1.71, "bond_order": 0.49, "charge": -0.61, "hydrogen_bonds_accepted": 1}, {"atoms": "Si2–F8", "group": "F", "length_ang": 1.675, "bond_order": 0.53, "charge": -0.64, "hydrogen_bonds_accepted": 0}, {"atoms": "Si2–F9", "group": "F", "length_ang": 1.68, "bond_order": 0.53, "charge": -0.64, "hydrogen_bonds_accepted": 0}, {"atoms": "Si2–O11", "group": "OH₂", "length_ang": 1.929, "bond_order": 0.38, "charge": -0.69, "hydrogen_bonds_accepted": 0}]}], "barrier": {"at_25_C_kJ_per_mol": {"ωB97M-V": 39.4, "PBE0-D3(BJ)": 44.0, "r²SCAN-D4": 32.8, "LC-ωPBE-D3(BJ)": 42.6, "ωB97M-V in C-PCM": 51.4}, "range_over_the_methods_kJ_per_mol": 18.6, "that_range_as_percent_of_ωB97M-V's_barrier": 47, "by_ωB97M-V_it_runs": "from the separate reactants to saddle 1", "its_parts_by_ωB97M-V_kJ_per_mol": {"energy_in_a_vacuum": -4.2, "the_continuum": -19.0, "zero_point_energy": 6.0, "thermal_enthalpy": -0.7, "minus_T_times_entropy": 57.3}, "the_same_rise_by_the_structures'_B3LYP-D4_kJ_per_mol": 42.6}, "rates": [{"celsius": 25, "barrier_by_ωB97M-V_kJ_per_mol": 39.4, "log10_of_the_rate_per_second_with_1_mol_per_L_of_etchant_with_its_parts_together": {"ωB97M-V": 5.9, "PBE0-D3(BJ)": 5.1, "r²SCAN-D4": 7.0, "LC-ωPBE-D3(BJ)": 5.3, "ωB97M-V in C-PCM": 3.8}}, {"celsius": 80, "barrier_by_ωB97M-V_kJ_per_mol": 50.5, "log10_of_the_rate_per_second_with_1_mol_per_L_of_etchant_with_its_parts_together": {"ωB97M-V": 5.4, "PBE0-D3(BJ)": 4.7, "r²SCAN-D4": 6.4, "LC-ωPBE-D3(BJ)": 4.9, "ωB97M-V in C-PCM": 3.6}}], "another_path": {"mechanism": "associative: the centre takes a new group, and the bond breaks afterwards", "points": ["the reactants' complex", "saddle 1", "intermediate 1", "saddle 2", "intermediate 2", {"point": "saddle 5", "what": "Between the two ends of its descents, Si2–F8 forms, H21 moves from F8 to O10 and H23 moves from O10 to O12.", "unstable_mode_per_cm": "74i", "that_mode_mostly_changes": ["Si2–F8"], "free_energy_at_25_C_kJ_per_mol": {"ωB97M-V": 13.3, "PBE0-D3(BJ)": 26.5, "r²SCAN-D4": 13.4, "LC-ωPBE-D3(BJ)": 20.8, "ωB97M-V in C-PCM": 22.1}, "energy_without_thermal_terms_by_ωB97M-V_kJ_per_mol": -58.1, "centre": "Si2", "centre's_charge": 2.03, "centre's_neighbours": [{"atoms": "Si2–N5", "group": "NH(Si)(Si), which leaves", "length_ang": 1.956, "bond_order": 0.47, "charge": -1.11, "hydrogen_bonds_accepted": 0}, {"atoms": "Si2–F1", "group": "F", "length_ang": 1.637, "bond_order": 0.58, "charge": -0.58, "hydrogen_bonds_accepted": 0, "angle_from_the_leaving_atom": 87}, {"atoms": "Si2–F3", "group": "F", "length_ang": 1.63, "bond_order": 0.59, "charge": -0.59, "hydrogen_bonds_accepted": 0, "angle_from_the_leaving_atom": 86}, {"atoms": "Si2–F4", "group": "F", "length_ang": 1.65, "bond_order": 0.59, "charge": -0.61, "hydrogen_bonds_accepted": 0, "angle_from_the_leaving_atom": 172}, {"atoms": "Si2–F8", "group": "FH", "length_ang": 2.743, "bond_order": 0.07, "charge": -0.55, "hydrogen_bonds_accepted": 1, "angle_from_the_leaving_atom": 89}, {"atoms": "Si2–F9", "group": "F", "length_ang": 1.623, "bond_order": 0.59, "charge": -0.59, "hydrogen_bonds_accepted": 0, "angle_from_the_leaving_atom": 92}], "other_changing_bonds": [{"atoms": "F8–H21", "length_ang": 1.039, "bond_order": 0.52}, {"atoms": "O10–H21", "length_ang": 1.359, "bond_order": 0.3}]}, {"point": "intermediate 4", "what": "an adduct", "molecules": "Si₃H₇NF₅⁻ + H₃O⁺ + 2 H₂O", "free_energy_at_25_C_kJ_per_mol": {"ωB97M-V": -43.6, "PBE0-D3(BJ)": -26.9, "r²SCAN-D4": -44.2, "LC-ωPBE-D3(BJ)": -35.6, "ωB97M-V in C-PCM": -25.4}, "energy_without_thermal_terms_by_ωB97M-V_kJ_per_mol": -129.5, "centre": "Si2", "centre's_charge": 1.98, "centre's_neighbours": [{"atoms": "Si2–N5", "group": "NH(Si)(Si), which leaves", "length_ang": 1.995, "bond_order": 0.41, "charge": -1.09, "hydrogen_bonds_accepted": 0}, {"atoms": "Si2–F1", "group": "F", "length_ang": 1.72, "bond_order": 0.48, "charge": -0.6, "hydrogen_bonds_accepted": 1, "angle_from_the_leaving_atom": 87}, {"atoms": "Si2–F3", "group": "F", "length_ang": 1.683, "bond_order": 0.51, "charge": -0.62, "hydrogen_bonds_accepted": 0, "angle_from_the_leaving_atom": 89}, {"atoms": "Si2–F4", "group": "F", "length_ang": 1.677, "bond_order": 0.53, "charge": -0.64, "hydrogen_bonds_accepted": 0, "angle_from_the_leaving_atom": 88}, {"atoms": "Si2–F8", "group": "F", "length_ang": 1.689, "bond_order": 0.53, "charge": -0.6, "hydrogen_bonds_accepted": 1, "angle_from_the_leaving_atom": 178}, {"atoms": "Si2–F9", "group": "F", "length_ang": 1.711, "bond_order": 0.48, "charge": -0.6, "hydrogen_bonds_accepted": 1, "angle_from_the_leaving_atom": 88}]}, {"point": "saddle 6", "what": "Between the two ends of its descents, Si2–N5 breaks.", "unstable_mode_per_cm": "42i", "that_mode_mostly_changes": ["Si2–N5"], "free_energy_at_25_C_kJ_per_mol": {"ωB97M-V": -30.7, "PBE0-D3(BJ)": -17.5, "r²SCAN-D4": -32.3, "LC-ωPBE-D3(BJ)": -22.5, "ωB97M-V in C-PCM": -6.5}, "energy_without_thermal_terms_by_ωB97M-V_kJ_per_mol": -98.7, "centre": "Si2", "centre's_charge": 2.09, "centre's_neighbours": [{"atoms": "Si2–N5", "group": "NH(Si)(Si), which leaves", "length_ang": 3.392, "bond_order": 0, "charge": -1.17, "hydrogen_bonds_accepted": 0}, {"atoms": "Si2–F1", "group": "F", "length_ang": 1.642, "bond_order": 0.58, "charge": -0.59, "hydrogen_bonds_accepted": 1, "angle_from_the_leaving_atom": 69}, {"atoms": "Si2–F3", "group": "F", "length_ang": 1.666, "bond_order": 0.56, "charge": -0.63, "hydrogen_bonds_accepted": 0, "angle_from_the_leaving_atom": 94}, {"atoms": "Si2–F4", "group": "F", "length_ang": 1.618, "bond_order": 0.61, "charge": -0.6, "hydrogen_bonds_accepted": 0, "angle_from_the_leaving_atom": 171}, {"atoms": "Si2–F8", "group": "F", "length_ang": 1.705, "bond_order": 0.5, "charge": -0.59, "hydrogen_bonds_accepted": 1, "angle_from_the_leaving_atom": 78}, {"atoms": "Si2–F9", "group": "F", "length_ang": 1.63, "bond_order": 0.6, "charge": -0.59, "hydrogen_bonds_accepted": 0, "angle_from_the_leaving_atom": 68}]}, "the products' complex"], "barrier_at_25_C_kJ_per_mol": {"ωB97M-V": 39.4, "PBE0-D3(BJ)": 44.0, "r²SCAN-D4": 32.8, "LC-ωPBE-D3(BJ)": 42.6, "ωB97M-V in C-PCM": 51.4}}, "ways_into_side_wells": [{"from": "intermediate 3", "to": "an adduct", "point": "saddle 7", "what": "Between the two ends of its descents, H20 moves from O10 to F9 and H24 moves from F9 to O11.", "unstable_mode_per_cm": "50i", "that_mode_mostly_changes": ["F9–H24"], "free_energy_at_25_C_kJ_per_mol": {"ωB97M-V": 7.1, "PBE0-D3(BJ)": 21.0, "r²SCAN-D4": 6.4, "LC-ωPBE-D3(BJ)": 9.3, "ωB97M-V in C-PCM": 27.2}, "energy_without_thermal_terms_by_ωB97M-V_kJ_per_mol": -76.0, "centre": "Si2", "centre's_charge": 1.95, "centre's_neighbours": [{"atoms": "Si2–N5", "group": "NH(Si)(Si), which leaves", "length_ang": 1.999, "bond_order": 0.41, "charge": -1.09, "hydrogen_bonds_accepted": 0}, {"atoms": "Si2–F1", "group": "F", "length_ang": 1.674, "bond_order": 0.53, "charge": -0.63, "hydrogen_bonds_accepted": 0, "angle_from_the_leaving_atom": 89}, {"atoms": "Si2–F3", "group": "F", "length_ang": 1.723, "bond_order": 0.49, "charge": -0.58, "hydrogen_bonds_accepted": 1, "angle_from_the_leaving_atom": 178}, {"atoms": "Si2–F4", "group": "F", "length_ang": 1.68, "bond_order": 0.53, "charge": -0.63, "hydrogen_bonds_accepted": 0, "angle_from_the_leaving_atom": 87}, {"atoms": "Si2–F8", "group": "F", "length_ang": 1.722, "bond_order": 0.47, "charge": -0.6, "hydrogen_bonds_accepted": 1, "angle_from_the_leaving_atom": 89}, {"atoms": "Si2–O10", "group": "OH", "length_ang": 1.758, "bond_order": 0.53, "charge": -0.82, "hydrogen_bonds_accepted": 1, "angle_from_the_leaving_atom": 89}], "other_changing_bonds": [{"atoms": "F9–H20", "length_ang": 1.009, "bond_order": 0.56}, {"atoms": "F9–H24", "length_ang": 2.64, "bond_order": 0}, {"atoms": "O10–H20", "length_ang": 1.416, "bond_order": 0.25}]}], "net_reaction": {"about": "That bond's reaction with the neutral reagent, between separate molecules in the continuum with no explicit water, each at 1 mol/L but for water, which is pure. Against eight measured equilibria, ωB97M-V's net reactions are 28 kJ/mol (109%) too favourable for the four in which HF replaces a borate's OH, and 6 (47%) off on average for the rest. Against the NBS tables (Wagman et al., J. Phys. Chem. Ref. Data 11, Suppl. 2, 1982), ωB97M-V in SMD hydrates a lone HF 14 kJ/mol (43%) too weakly, and a water 4 kJ/mol (16%) too strongly, which by itself makes the side with HF too high.", "smiles": "F + F[Si](F)(F)N([SiH3])[SiH3] >> F[Si](F)(F)F + [SiH3]N[SiH3]", "free_energy_at_25_C_kJ_per_mol": {"ωB97M-V": -50.0, "PBE0-D3(BJ)": -47.3, "r²SCAN-D4": -57.0, "LC-ωPBE-D3(BJ)": -43.2, "CCSD(T)": -53.4, "ωB97M-V in C-PCM": -51.4}, "energy_without_thermal_terms_by_ωB97M-V_kJ_per_mol": -40.1}, "other_saddles_or_held_points": {"about": "These are the structures' own B3LYP-D4 energies, with no thermal terms, above the reactants' complex. None is on the paths above.", "list": [{"between": ["the products' complex", "an adduct"], "is_a_saddle": true, "energy_kJ_per_mol": -20.6, "changing_bonds_ang": ["Si–N 2.95", "O–H 1.31", "O–H 1.13"]}, {"between": ["the products' complex", "intermediate 2"], "is_a_saddle": true, "energy_kJ_per_mol": 3.8, "changing_bonds_ang": ["Si–N 2.76"]}]}, "starts_in_the_search": 9438, "series": ["Si–N(SiH₃)₂, with NH₂ or F on the centre, in which what changes is the number of F groups on the centre", "SiF₃ bound to N, in which what changes is the group that leaves", "SiF₃ bound to SiH₃ through a bridge, in which what changes is the bridge", "SiF₃–N(SiH₃)₂ with each etchant"], "structures_ang": {"the separate cluster": ["F -1.927 -1.935 0.408", "Si -1.650 -0.385 0.175", "F -2.467 0.034 -1.125", "F -2.358 0.335 1.406", "N -0.030 0.000 -0.006", "Si 1.137 -0.373 1.275", "Si 0.601 0.782 -1.466", "H 1.771 0.876 1.752", "H 2.174 -1.291 0.753", "H 0.373 -1.018 2.368", "H 2.046 0.982 -1.212", "H 0.401 -0.089 -2.646", "H -0.073 2.082 -1.682"], "the reactants' complex": ["F -2.144 -1.093 1.125", "Si -1.323 0.262 1.231", "F -2.267 1.269 2.038", "F -1.274 0.904 -0.224", "N 0.160 0.105 2.000", "Si 1.002 1.549 2.590", "Si 0.988 -1.425 2.332", "F -1.768 0.287 -3.637", "F 0.153 -1.639 -0.603", "O -1.930 -1.698 -2.268", "O 1.785 -0.110 -1.389", "O 0.566 1.590 -3.009", "H 0.479 2.716 1.843", "H 0.777 1.731 4.042", "H 2.449 1.362 2.333", "H 0.033 -2.546 2.240", "H 2.139 -1.615 1.425", "H 1.508 -1.312 3.718", "H -1.854 -0.544 -3.049", "H 0.891 -0.949 -0.952", "H -1.177 -1.707 -1.627", "H -2.736 -1.689 -1.726", "H 2.166 0.379 -0.642", "H 1.339 0.574 -1.977", "H 0.334 2.423 -2.570", "H -0.293 1.178 -3.245"], "saddle 1": ["F -2.230 -0.807 1.047", "Si -1.192 0.398 1.134", "F -2.034 1.490 1.977", "F -1.110 1.152 -0.271", "N 0.217 0.140 2.022", "Si 0.912 1.449 2.982", "Si 1.046 -1.415 2.142", "F -1.810 0.081 -3.649", "F -0.062 -1.235 -0.341", "O -1.837 -1.788 -2.142", "O 1.679 -0.103 -1.524", "O 0.547 1.355 -3.265", "H 0.568 2.741 2.347", "H 0.411 1.428 4.377", "H 2.382 1.266 2.990", "H 0.099 -2.543 2.044", "H 2.167 -1.549 1.188", "H 1.631 -1.415 3.510", "H -1.843 -0.719 -2.992", "H 0.898 -0.619 -0.976", "H -1.174 -1.615 -1.416", "H -2.698 -1.875 -1.703", "H 2.175 0.451 -0.896", "H 1.229 0.529 -2.217", "H 0.367 2.251 -2.938", "H -0.337 0.953 -3.432"], "intermediate 1": ["F -1.462 0.808 3.123", "Si -0.790 0.796 1.636", "F -1.304 2.386 1.390", "F 0.781 1.326 1.544", "N -1.606 0.207 0.228", "Si -2.564 1.326 -0.724", "Si -1.440 -1.472 -0.247", "F 3.238 -1.372 -0.207", "F -0.156 -0.771 1.995", "O 2.334 0.969 -0.610", "O 2.158 -2.091 1.777", "O 0.872 1.067 -2.660", "H -3.650 1.960 0.060", "H -3.196 0.550 -1.818", "H -1.734 2.383 -1.356", "H -0.033 -1.840 -0.530", "H -1.994 -2.409 0.760", "H -2.208 -1.657 -1.502", "H 2.707 0.035 -0.496", "H 1.303 -1.606 1.870", "H 1.707 0.991 -1.448", "H 1.786 1.158 0.190", "H 1.927 -3.034 1.736", "H 2.749 -1.721 0.677", "H 0.373 0.248 -2.812", "H 0.199 1.764 -2.576"], "saddle 2": ["F 1.007 -1.042 1.206", "Si 1.117 -1.171 -0.490", "F 1.254 -1.269 -2.158", "F 1.916 0.252 -0.510", "N -0.686 -1.227 -0.588", "Si -1.396 -1.620 -2.212", "Si -1.489 -2.022 0.835", "F -1.497 1.073 -0.391", "F 1.953 -2.551 -0.317", "O 1.914 3.095 -0.495", "O 0.716 1.150 2.848", "O -0.159 2.669 0.980", "H -1.051 -0.558 -3.172", "H -2.860 -1.631 -2.005", "H -0.944 -2.958 -2.644", "H -1.625 -1.044 1.928", "H -0.713 -3.212 1.232", "H -2.825 -2.440 0.360", "H 0.903 0.327 2.352", "H -0.737 2.033 0.424", "H 2.110 2.179 -0.763", "H 0.646 2.906 0.395", "H 1.728 3.570 -1.321", "H 1.571 1.436 3.207", "H -1.057 -0.055 -0.464", "H 0.204 2.110 1.765"], "intermediate 2": ["F 2.087 1.288 -2.331", "Si 0.893 1.286 -1.189", "F 0.115 0.065 -1.912", "F 0.496 2.826 -1.517", "N -0.517 1.290 0.163", "Si -2.094 1.978 -0.427", "Si -0.027 1.983 1.774", "F -0.879 -3.103 -1.337", "F 1.958 0.973 0.001", "O 1.529 -2.951 -1.255", "O -1.036 -1.412 0.829", "O 1.697 -1.793 1.151", "H -2.067 3.425 -0.141", "H -3.159 1.304 0.343", "H -2.214 1.703 -1.870", "H -1.284 2.347 2.465", "H 0.699 0.941 2.521", "H 0.790 3.183 1.516", "H 0.147 -3.072 -1.331", "H 0.728 -1.622 1.198", "H -0.714 0.277 0.360", "H 1.708 -2.544 -0.359", "H -1.160 -2.029 0.076", "H -1.742 -1.610 1.463", "H 2.095 -0.913 1.056", "H 1.955 -3.823 -1.246"], "saddle 3": ["F -0.376 1.626 -0.336", "Si -0.890 0.647 -1.530", "F -2.266 1.544 -1.707", "F -0.232 1.071 -2.950", "N 0.656 -0.473 -1.104", "Si 0.554 -2.198 -1.674", "Si 2.256 0.280 -1.533", "F -1.742 -0.733 -1.716", "F 0.657 1.647 3.079", "O -1.968 -0.238 1.156", "O 0.674 -0.755 1.732", "O -1.704 1.939 2.673", "H -0.381 -2.930 -0.804", "H 0.166 -2.195 -3.095", "H 1.925 -2.741 -1.527", "H 2.158 1.745 -1.415", "H 3.245 -0.270 -0.583", "H 2.560 -0.144 -2.915", "H -1.933 1.162 2.089", "H -0.342 1.813 2.910", "H 0.667 -0.539 -0.057", "H -1.131 -0.663 1.451", "H 1.161 -1.474 2.161", "H 0.831 0.049 2.271", "H -2.662 -0.903 1.280", "H -1.883 2.733 2.143"], "intermediate 3": ["F -0.805 1.835 -0.621", "Si -0.703 0.204 -0.961", "F -2.344 -0.026 -0.608", "F -0.988 0.434 -2.589", "N 1.241 0.456 -1.319", "Si 2.231 1.155 0.036", "Si 2.029 -1.006 -2.062", "F -0.470 -1.447 -1.152", "F -1.502 1.437 2.626", "O -0.247 -0.044 0.816", "O -3.545 1.371 1.360", "O 0.037 -2.379 1.867", "H 1.474 2.176 0.776", "H 2.662 0.029 0.887", "H 3.411 1.769 -0.615", "H 1.286 -1.407 -3.268", "H 3.393 -0.563 -2.439", "H 2.127 -2.060 -1.038", "H -0.655 -3.008 1.605", "H -0.656 0.541 1.504", "H 1.236 1.173 -2.059", "H -4.242 0.846 1.787", "H -3.257 0.850 0.575", "H -2.413 1.428 2.140", "H -0.164 -0.986 1.194", "H 0.866 -2.778 1.555"], "saddle 4": ["F -1.521 1.297 0.125", "Si -1.837 0.183 -1.097", "F -3.412 0.543 -1.288", "F -1.117 1.213 -2.163", "N 1.035 -0.356 -0.760", "Si 1.262 -2.012 -1.252", "Si 1.866 0.986 -1.506", "F -1.737 -1.031 -2.235", "F 1.182 0.348 2.559", "O -1.831 -1.015 0.134", "O -0.949 -1.083 2.407", "O 0.333 2.408 1.739", "H 0.197 -2.869 -0.683", "H 1.229 -2.054 -2.732", "H 2.571 -2.565 -0.804", "H 1.299 2.268 -1.040", "H 3.319 0.992 -1.177", "H 1.741 0.847 -2.975", "H -0.112 2.915 2.438", "H 0.830 1.292 2.223", "H 0.953 -0.251 0.256", "H -1.345 -1.006 1.385", "H -1.598 -0.704 3.027", "H -0.104 -0.544 2.491", "H -1.884 -1.929 -0.186", "H -0.372 2.128 1.112"], "the products' complex": ["F -0.946 1.832 -0.754", "Si -2.045 1.450 0.498", "F -1.764 2.890 1.291", "F -0.754 0.670 1.305", "N 1.276 0.205 -0.834", "Si 2.242 0.609 0.674", "Si 2.153 0.159 -2.436", "F -3.312 2.065 -0.409", "F -3.111 0.875 1.662", "O -0.389 -1.986 -0.302", "O -2.325 -0.200 -0.461", "O -0.635 -1.862 2.377", "H 3.655 0.470 0.260", "H 1.918 2.001 1.023", "H 1.886 -0.374 1.708", "H 3.101 -0.967 -2.343", "H 2.835 1.461 -2.559", "H 1.119 -0.045 -3.467", "H 0.168 -1.966 2.909", "H -3.168 -0.634 -0.252", "H -0.451 -2.836 -0.765", "H 0.480 0.883 -0.889", "H 0.779 -0.712 -0.685", "H -0.701 -0.900 2.205", "H -0.397 -2.175 0.672", "H -1.615 -0.913 -0.426"], "saddle 5": ["F 1.999 0.318 0.954", "Si 1.911 -1.098 0.138", "F 1.014 -2.443 -0.076", "F 2.806 -1.847 1.304", "N 0.640 -0.212 -1.056", "Si 0.668 -0.843 -2.765", "Si 0.691 1.609 -1.034", "F -0.037 -1.142 2.069", "F 3.067 -1.069 -0.999", "O -0.546 1.043 2.914", "O -1.927 -0.836 0.083", "O -2.626 1.540 1.312", "H -0.702 -0.675 -3.291", "H 1.624 0.008 -3.502", "H 1.076 -2.257 -2.773", "H 2.088 2.028 -1.236", "H 0.099 2.100 0.219", "H -0.134 2.031 -2.191", "H -1.503 -1.254 0.858", "H -2.540 0.701 0.802", "H -0.218 -0.192 2.449", "H 0.166 1.667 2.701", "H -1.331 1.326 2.361", "H -2.495 -1.515 -0.312", "H -0.309 -0.467 -0.692", "H -3.484 1.479 1.761"], "intermediate 4": ["F 0.249 0.668 1.220", "Si -0.834 -0.540 0.651", "F -1.933 -1.640 0.005", "F -1.851 -0.220 1.945", "N -1.756 0.914 -0.356", "Si -0.775 1.629 -1.707", "Si -3.449 0.480 -0.852", "F -0.008 -1.748 1.494", "F 0.166 -0.756 -0.720", "O 2.517 -1.861 2.521", "O 2.831 0.293 1.216", "O 2.845 -0.526 -1.189", "H -0.820 0.695 -2.846", "H 0.591 1.922 -1.246", "H -1.461 2.890 -2.075", "H -4.071 1.752 -1.293", "H -3.372 -0.446 -1.996", "H -4.190 -0.061 0.298", "H 1.872 -0.651 -1.209", "H 3.012 -2.625 2.182", "H 2.831 -0.587 1.765", "H 3.036 0.149 -1.860", "H 1.879 0.587 1.259", "H 2.954 0.009 0.228", "H 1.592 -1.989 2.216", "H -1.853 1.660 0.348"], "saddle 6": ["F -1.165 -2.073 -0.046", "Si -2.480 -1.113 0.159", "F -3.008 -1.570 -1.353", "F -3.655 -1.891 0.955", "N 0.157 0.661 -1.026", "Si -0.329 2.267 -0.594", "Si 0.242 -0.023 -2.614", "F -1.761 -0.554 1.600", "F -2.893 0.428 -0.173", "O 1.588 -2.303 0.499", "O 2.018 1.588 1.926", "O 0.795 -0.628 2.244", "H -1.351 2.704 -1.577", "H 0.792 3.246 -0.655", "H -0.877 2.306 0.780", "H 0.347 -1.497 -2.508", "H -0.983 0.355 -3.359", "H 1.410 0.456 -3.406", "H 1.179 -1.294 1.551", "H -0.169 -0.522 2.027", "H 0.750 -2.413 0.012", "H 2.212 -1.931 -0.145", "H 2.662 1.532 1.200", "H 2.540 1.826 2.710", "H 0.705 0.166 -0.319", "H 1.274 0.276 2.115"], "saddle 7": ["F -0.562 2.193 -1.051", "Si -0.563 0.530 -0.860", "F -2.235 0.524 -0.444", "F -0.941 0.297 -2.480", "N 1.362 0.503 -1.397", "Si 2.445 1.402 -0.249", "Si 1.989 -1.141 -1.834", "F -0.485 -1.177 -0.642", "F -1.102 2.301 2.355", "O -0.067 0.742 0.813", "O -3.003 -0.385 1.818", "O -1.517 -2.346 1.596", "H 1.852 2.685 0.153", "H 2.752 0.509 0.883", "H 3.691 1.655 -1.014", "H 1.105 -1.764 -2.832", "H 3.331 -0.919 -2.424", "H 2.127 -1.928 -0.596", "H -1.092 -2.121 0.739", "H -0.672 1.667 1.698", "H 1.363 1.043 -2.275", "H -2.393 -1.276 1.805", "H -2.776 0.073 0.950", "H -2.687 0.197 2.535", "H 0.071 -0.082 1.301", "H -1.990 -3.183 1.453"]}, "run_times": ["search by a learned potential (OrbMol-v2) plus a model of solvation (26 atoms): 586 s on 32 vCPUs (AMD EPYC).", "convergence of saddles, with the descents to their ends, by B3LYP-D4 in C-PCM water, in PySCF, 9 runs (26 atoms): 334 to 788 s each on 8 vCPUs (AMD EPYC, Intel Xeon).", "relaxation of the lowest candidates by B3LYP-D4 in C-PCM water, in PySCF, 6 runs (26 atoms): 432 to 583 s each on 8 vCPUs (AMD EPYC, Intel Xeon).", "vibrations by B3LYP-D4 in C-PCM water, in PySCF, 14 runs (13 to 26 atoms): 154 to 1,154 s each on 16 vCPUs (AMD EPYC, Intel Xeon).", "def2-TZVPD single points in PySCF, in four functionals in SMD water, and in ωB97M-V also in C-PCM and a vacuum, 22 runs (2 to 26 atoms): 11 to 1,484 s each on 4 vCPUs (AMD EPYC, Intel Xeon).", "search by a learned potential (OrbMol-v2) plus a model of solvation, 3 runs (13 atoms): 105 to 165 s each on 16 vCPUs (AMD EPYC).", "relaxation of the lowest candidates by B3LYP-D4 in C-PCM water, in PySCF, 6 runs (2 to 13 atoms): 12 to 225 s each on 4 vCPUs (AMD EPYC, Intel Xeon).", "vibrations by B3LYP-D4 in C-PCM water, in PySCF, 5 runs (2 to 13 atoms): 7 to 180 s each on 4 vCPUs (AMD EPYC).", "search by a learned potential (OrbMol-v2) plus a model of solvation, 3 runs (2 to 10 atoms): 11 to 133 s each on 4 vCPUs (AMD EPYC, Intel Xeon)."]}